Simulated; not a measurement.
{"formula": "Y2Ge2O7", "space_group": "Fd-3m", "property": "point defect", "of": {"defect": "Fe on Y's site"}, "method": {"name": "r²SCAN supercell at one k-point, searched from several starting structures in PBEsol, relaxed in VASP, given its energies by single points in our DFT code, corrected for its size, and set against HSE06's band edges", "program": "VASP 6.6.1 for the supercells' structures, with our DFT code for their energies, our DFT code for the band edges and the permittivity, and pydefect 0.10.1 for the correction", "known_error": "Twenty-nine levels of Ti to Cu, nearly all in tetrahedral semiconductors, were 0.2 eV from measured ones on average, but both in gaps of over 3.5 eV were 0.8 too high; formation energies were 0.5 eV off for Schottky and Frenkel pairs, nearly all in halides, and a like calculation of neutral oxygen vacancies was 0.8 eV off. All those tests but the oxygen vacancies' had VASP's energies for the supercells, and not our DFT code's. The cells weren't relaxed again in our DFT code, which would usually change the energies only slightly. A capture's relaxation and emission peak are more sensitive to that."}, "notes": ["The remaining notes are on the crystal's structure and ground state.", "The gap in r²SCAN is typically 20 to 30% too narrow, by our tests."], "caution": "Some of these results are doubtful; see the notes after them.", "values": {"host_band_gap_eV": 5.19, "stable_charges": [2, 1, 0, -1], "transition_levels": [{"charges": "+2/+1", "above_valence_band_eV": 0.67, "below_conduction_band_eV": 4.52}, {"charges": "+1/0", "above_valence_band_eV": 0.92, "below_conduction_band_eV": 4.27}, {"charges": "0/-1", "above_valence_band_eV": 3.37, "below_conduction_band_eV": 1.82}], "formation_energy_with_fermi_level_at_valence_band_top_eV": {"+2": -1.21, "+1": -0.55, "0": 0.37, "-1": 3.74, "-2": 9.18}, "formation_energy_with_fermi_level_in_mid_gap_eV": 0.37, "growth_for_these_energies": {"favours_the_defect": "most", "chemical_potentials_from_elements_at_0_K_eV": {"Fe": -0.65, "Y": -6.68}, "in_equilibrium_with": ["solid GeO₂ from the Materials Project", "solid Fe₂O₃ from the Materials Project"]}, "unpaired_electrons": {"+2": null, "+1": 4, "0": 5, "-1": 4}, "capture_of_a_carrier": {"charge_before": -1, "captures": "hole", "zero_phonon_line_eV": 3.37, "relaxation_energy_eV": 0.86, "mean_phonon_energy_meV": 66, "huang_rhys_factor": 13.1, "classical_barrier_to_nonradiative_capture_eV": 1.82, "emission_peak_if_radiative_eV": 2.5, "emission_width_at_300_K_eV": 0.61}}, "structure": {"origin_choice": 2, "cell": {"a": 9.915}, "sites": [["Y", "16c", 0, 0, 0], ["Ge", "16d", 0.5, 0.5, 0.5], ["O", "8a", 0.125, 0.125, 0.125], ["O", "48f", 0.4236, 0.125, 0.125]], "relaxed_in": "r²SCAN", "starting_structure": "a calculated one from the Materials Project"}, "ground_state": {"method": "r²SCAN", "program": "our DFT code", "energy_above_hull_meV_per_atom": 0, "magnetic_order": "none"}, "notes_on_the_results": {"notes": ["Charges from +3 to −3 were calculated, in a supercell of 88 atoms whose images lie 9.9 Å apart. There, at one mean-value k-point, away from Γ, VASP relaxed 42 defect structures with PBEsol, and then, with r²SCAN, the best at each charge that the defect held. A relaxation stops, often at its first step in the second functional, once it is predicted to gain under 4 meV more in the first or 8 meV in the second, and that gain is counted. One that runs out of steps may have up to 50 meV left. The size correction (after Kumagai and Oba) uses a static permittivity of 16.7.", "Aligned by the mean electrostatic potential, HSE06's valence-band top lies 0.81 eV below r²SCAN's, and its conduction-band bottom 0.31 eV above r²SCAN's, whose gap is 4.07 eV with the supercell's settings. Unless it is said below, a deep level stays put while those edges move, so its depth changes by that edge's shift.", "The formation energies and levels are from single points in our DFT code with r²SCAN, at the same k-point, on the structures that VASP relaxed: the perfect cell's and the defect's at charges of +3, +2, +1, 0, −1 and −2. The elements' energies are our DFT code's too, as the chemical potentials are. The structures, the spins, the orbitals that decide which states count and the relaxation that follows a capture are VASP's. So are r²SCAN's own gap and band edges above, and the energy by which the perfect crystal traps a carrier, which therefore compares only roughly with the energies here. Any other structure's energy is VASP's, plus the two codes' difference at the nearest of those charges.", "At a charge of −1, with four unpaired electrons and 93% of the atoms' spin on one Fe, it has 5 O at 1.97 to 2.33 Å, where Y had 8 O at 2.15 to 2.46 Å (of which 3 O are now 2.76 to 2.94 Å away), and lies 0.4 Å off the site. At a charge of 0, with five unpaired electrons and 84% of the atoms' spin on one Fe, it has 5 O at 1.91 to 2.19 Å, where Y had 8 O at 2.15 to 2.46 Å (of which 3 O are now 2.81 to 3.07 Å away), and lies 0.5 Å off the site. At a charge of +1, with four unpaired electrons and 87% of the atoms' spin on one Fe, it has 5 O at 1.85 to 1.95 Å, where Y had 8 O at 2.15 to 2.46 Å (of which 3 O are now 3.02 to 3.31 Å away), and lies 0.7 Å off the site. At a charge of +2, with five unpaired electrons and 72% of the atoms' spin on one Fe, it has 5 O at 1.85 to 1.95 Å, where Y had 8 O at 2.15 to 2.46 Å (of which 3 O are now 3.02 to 3.30 Å away), and lies 0.7 Å off the site.", "At a charge of −1 the defect can capture a hole from the valence-band top, which frees 3.37 eV. The atoms then move, by 1.7 amu^½ Å in mass-weighted distance, and give 0.86 eV to phonons, so the emission peaks at 2.50 eV. Of that relaxation, 0.35 eV is the correction for the cell's size, mostly for the ions' polarisation beyond it. The motion and its forces are only those within the cell. By the forces that set off that motion, the phonons' mean energy is 66 meV, and so the Huang–Rhys factor is 13. That makes the band 0.56 eV wide at half its height in the cold, and 0.61 eV at 300 K. The two states' parabolas cross 1.8 eV up, which is the classical barrier to capture without light. Any error in HSE06's gap passes into these energies. Stiff modes rule the phonons' mean energy, so the Huang–Rhys factor is a lower bound. This isn't the light of a transition within Fe's own d or f shells, which wasn't calculated. The hole is taken from its band's edge, though by this method it first traps itself in this crystal, by 0.53 eV, which would lower the zero-phonon line by as much. In our tests in GaN, this method's emission peaks were 0.15 to 0.9 eV too low.", "At a charge of −2 and −3 at least one starting structure didn't settle, or rearranged the whole cell, and is left out. Where Fe has a partly filled d or f shell, its levels are less sure, since r²SCAN misplaces such a shell. The spin isn't settled, since with three unpaired electrons the charge of +2 lies only about 0.01 eV higher than with five.", "With the Fermi level at the valence-band top, the formation energy is −0.12 eV at a charge of +3. By these runs that charge is never stable, and in a larger cell the defect may not keep it.", "O₂ is taken as no richer than at 1000 K and 1 bar, and all else is at 0 K. With the Fermi level less than 0.61 eV above the valence-band top, or less than 1.45 eV below the conduction-band bottom, its energy is below zero, so it would form until it had pushed the Fermi level back.", "The level (+2/+1) lies inside r²SCAN's own valence band, and would leave the gap if it moved with that edge to HSE06's. By this method, the last hole at a charge of +2 is bound hardly more deeply, if at all, than one that traps itself in the perfect crystal, which gains 0.53 eV with its self-interaction avoided. So it may belong or pass to the host, and that charge may not be stable. Only the nearest neighbours are listed, so longer bonds may be left out. HSE06 often makes so wide a gap too narrow, by a few tenths of an eV or, in the widest, by over 2 eV, so levels may lie further from one edge or both than is given, and one just inside the true gap may be missed. The edges' error also passes into the formation energies of charged states, and of those with a shallow or localised carrier."]}, "run_times": {"this_property": ["Our DFT code, r²SCAN single point, 8 runs: from 6 s (22 atoms, 4×4×4 k-mesh) to 62 s (88 atoms, 1 k-point, spin-polarised, charged cell) on 4 vCPUs (Intel Xeon), summing to 5.5 min.", "Our DFT code, HSE06 single point with band energies, 2 runs (22 atoms, 3×3×3 k-mesh, bands at 1 k-point): 18 to 24 s each on 16 vCPUs (AMD EPYC).", "Our DFT code, r²SCAN single point with band energies (22 atoms, 4×4×4 k-mesh, bands at 4 k-points): 7 s on 4 vCPUs (Intel Xeon 6975P-C).", "Our DFT code, r²SCAN DFPT Γ-point phonons, permittivity and Born charges with their ground state (22 atoms, 4×4×4 k-mesh, further k-points of its own for the field's response): 7.3 min on 4 vCPUs (AMD EPYC 7R43).", "pydefect, finite-size charge corrections, 43 runs: 2 to 6 s each on 4 vCPUs, summing to 2.1 min.", "Its runs, timed or not, include those on the perfect crystal, and any on an element, but not those behind its hull of competing phases."]}}